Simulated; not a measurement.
{"formula": "NdZnAsO", "space_group": "P4/nmm", "property": "surface energy and band edges", "of": {"face": "(1 0 0)", "termination": "NdZnAsO, with NdZnAsO at 2.02 Å beneath it as cut"}, "method": {"name": "r²SCAN on a slab, with HSE06 for the band edges that are marked so", "program": "our DFT code", "known_error": "In our tests on ten faces, ionisation energies were on average 0.4 eV off in HSE06 and 0.8 in r²SCAN, and up to 1.1 and 1.7 too low (MgO), and seven faces' affinities 0.3 and 0.4 eV off on average, and up to 0.9 and 1.2; the surface energy is untested."}, "notes": ["The cut breaks 10.9 Nd–As (3.36 Å), 5.5 Nd–O (2.34 Å) and 5.5 Zn–As (2.55 Å) bonds per nm², besides 5.5 Zn–Zn (2.86 Å) contacts, for the two new faces together.", "The band edges leave out the 4f levels of Nd, which may really lie in the gap and set the ionisation energy or the affinity.", "The slab is bare and stoichiometric. A learned potential (PET-OMat) chose its cut and starting positions, from which r²SCAN relaxed it, with its middle held. A reconstruction may have been missed.", "The remaining notes are on the crystal's structure and ground state.", "Nd is calculated as trivalent, with its 4f electrons held in the core, so their moment and levels are left out. Its PAW file is pslibrary's, regenerated with an added f projector that was set by agreement with VASP.", "The gap in r²SCAN is typically 20 to 30% too narrow, by our tests."], "structure": {"origin_choice": 2, "cell": {"a": 4.038, "c": 9.046}, "sites": [["Nd", "2c", 0.25, 0.25, 0.3693], ["Zn", "2a", 0.75, 0.25, 0], ["As", "2c", 0.25, 0.25, 0.8274], ["O", "2b", 0.75, 0.25, 0.5]], "relaxed_in": "r²SCAN", "starting_structure": "a calculated one from the Materials Project", "slab": {"atoms": 40, "thickness_A": 20.2, "surface_cell": {"a": 4.04, "b": 9.05, "gamma": 90.0}}}, "values": {"surface_energy_J_per_m2": 1.01, "ionisation_energy_eV": 3.91, "electron_affinity_eV": 2.71, "ionisation_energy_hse06_eV": 4.08, "electron_affinity_hse06_eV": 2.47, "gap_at_face_eV": 1.2, "tensile_surface_stress_averaged_over_directions_N_per_m": 0.2, "outer_atoms_move_out_from_slab_middle_A": {"Nd": -0.24, "Zn": -0.27, "As": 0.08, "O": -0.01}}, "ground_state": {"method": "r²SCAN", "program": "our DFT code", "energy_above_hull_meV_per_atom": 0, "magnetic_order_without_4f_moments": "none"}, "run_times": {"this_property": ["The learned potential PET-OMat, first guess at the structure, which DFT may not use (8 atoms): 11 s on 4 vCPUs (AMD EPYC).", "The learned potential PET-OMat, screening and relaxations of candidate slabs, 3 runs (at most 128 atoms): from 29 s (1 face) to 2.2 min (12 faces) on 16 vCPUs, summing to 3.5 min.", "Our DFT code, r²SCAN relaxation in a fixed cell, 8 runs (8 k-points, cell with vacuum): from 15 s (24 atoms, 6 steps) to 41 s (48 atoms, 5 steps) on 16 vCPUs (AMD EPYC), summing to 3.4 min.", "Our DFT code, r²SCAN single point, 11 runs: from 8 s (8 atoms, 80 k-points) to 50 s (32 atoms, 10 k-points, cell with vacuum) on 4 vCPUs (AMD EPYC), summing to 4.3 min.", "Our DFT code, r²SCAN single point, 4 runs (cell with vacuum): from 18 s (40 atoms, 15 k-points) to 25 s (48 atoms, 10 k-points) on 16 vCPUs (AMD EPYC), summing to 80 s.", "Our DFT code, r²SCAN single point with band energies, 4 runs (bands at 21 k-points, cell with vacuum): from 32 s (40 atoms, 15 k-points) to 66 s (48 atoms, 10 k-points) on 16 vCPUs (AMD EPYC), summing to 2.9 min.", "Our DFT code, r²SCAN single point with band energies, 2 runs (8 atoms, bands at 1 k-point): 6 s (75 k-points) and 7 s (147 k-points) on 4 vCPUs (AMD EPYC).", "Our DFT code, HSE06 single point with band energies (8 atoms, 147 k-points, bands at 1 k-point): 63 s on 16 vCPUs (AMD EPYC).", "Our DFT code, HSE06 single point, 4 runs (cell with vacuum): from 4.3 min to 5.3 min (both of those: 24 atoms, 6 k-points) on 16 vCPUs, summing to 20 min.", "Together these used 8.8 vCPU-hours.", "These runs were for 4 cuts of its faces together."]}}